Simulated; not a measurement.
{"formula": "Rb2Sr(SeO4)2", "space_group": "R-3m", "property": "relaxed structure and formation energy", "method": {"name": "r²SCAN", "program": "dft", "known_error": "On oxides and halides in our tests, it missed measured formation enthalpies by 0.07 eV per atom and volumes by 1% on average. Its competing phases and elements may have used any of our builds. Put on one zero, their energies agreed within 0.13 meV per atom in nine of ten, but about one magnetic run in fifty ended in another state."}, "notes": ["A learned potential took the relaxation's first steps, and DFT finished it. No distortion of lower symmetry was looked for, except any that an order of spins or orbitals brings, so the crystal may be unstable against one.", "The hull is built from a list of measured and predicted phases of these elements, in the same method. Most of those were relaxed by a learned potential and then loosely by DFT, which in a few left the potential's cell as it was.", "A label such as O1 counts that element's sites, in the structure's order.", "The formation energy is relative to bcc Rb, fcc Sr (ferromagnetic in r²SCAN, unlike the real metal; the moments lower that metal by about 8 meV per Sr atom), trigonal Se and O₂ molecules.", "Our list of phases has no other structure of this formula, so none was compared.", "The gap in r²SCAN is typically 20 to 30% too narrow, by our tests."], "structure": {"cell": {"a": 5.756, "c": 22.013}, "sites": [["Rb", "6c", 0, 0, 0.1985], ["Sr", "3a", 0, 0, 0], ["Se", "6c", 0, 0, 0.3974], ["O", "6c", 0, 0, 0.323], ["O", "18h", 0.1564, 0.8436, 0.5778]], "relaxed_in": "r²SCAN", "before_relaxation": {"source": "a calculated one from the Materials Cloud three-dimensional crystals database, as copied in the data set Massive Atomic Diversity", "space_group": "R-3m", "cell": {"a": 5.741, "c": 21.964}, "sites": [["Rb", "6c", 0, 0, 0.1991], ["Sr", "3a", 0, 0, 0], ["Se", "6c", 0, 0, 0.3973], ["O", "6c", 0, 0, 0.3222], ["O", "18h", 0.1581, 0.8419, 0.5777]]}}, "values": {"formation_energy_eV_per_atom": -1.696, "energy_above_hull_meV_per_atom": 0, "cohesive_energy_eV_per_atom": 4.09, "band_gap_eV": 4.79, "gap_is_direct": true, "least_direct_gap_eV": 4.79, "density_g_per_cm3": 4.29, "volume_Å3_per_atom": 16.2, "magnetic_order": "none", "dimensions_of_bonding": 3, "is_polar": false, "nearest_neighbours_Å": {"Se–O": 1.64, "Sr–O": 2.63, "Rb–O": 2.74}, "neighbours": {"Rb": "10 O (1 at 2.74, 3 at 2.99 and 6 at 3.05 Å)", "Sr": "12 O (6 at 2.63 and 6 at 3.33 Å) [distorted SrO₁₂ icosahedron]", "Se": "4 O (1 at 1.64 and 3 at 1.65 Å) [SeO₄ tetrahedron]", "O1": "1 Se at 1.64 Å, 1 Rb at 2.74 Å and 3 Sr at 3.33 Å", "O2": "1 Se at 1.65 Å, 1 Sr at 2.63 Å and 3 Rb (1 at 2.99 and 2 at 3.05 Å)"}, "shortest_distances_of_other_pairs_Å": {"Rb–Rb": 3.61, "Sr–Se": 3.61}, "lowest_mixture_of_other_formulas": [{"formula": "Rb2SeO4", "space_group": "Pnma", "share_of_atoms": 0.538, "formation_energy_eV_per_atom": -1.547, "structure_is_from": "the Materials Project"}, {"formula": "SrSeO4", "space_group": "P2_1/c", "share_of_atoms": 0.462, "formation_energy_eV_per_atom": -1.856, "structure_is_from": "the Materials Project"}], "energy_above_that_mixture_meV_per_atom": -6}, "notes_on_the_results": {"notes": ["Through its 12 O, Sr shares edges with 6 Sr and 6 Se. Through its 4 O, Se shares edges with 3 Sr. That count leaves out Rb.", "The relaxed crystal is itself among the listed phases, one from our own calculations.", "No moments survive from a start with parallel spins.", "The band gap is direct, at Γ."]}, "run_times": {"relaxation_and_ground_state": ["r²SCAN single point, 2 runs (13 atoms): 9 s (49 k-points, spin-polarised) and 10 s (196 k-points) on 4 vCPUs (AMD EPYC).", "r²SCAN relaxation (13 atoms, 49 k-points, 5 steps): 10 s on 4 vCPUs (AMD EPYC).", "r²SCAN single point with band energies, 2 runs (13 atoms, 49 k-points): 6 s (bands at 3 k-points) and 12 s (bands at 48 k-points) on 4 vCPUs (AMD EPYC).", "Together these used 3.1 vCPU-minutes."]}}